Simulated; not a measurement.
{"formula": "FeCuSb2", "space_group": "P-3m1", "property": "plasma frequency and Fermi velocity", "method": {"name": "r²SCAN", "program": "The DFT code and BoltzTraP2 26.3.1", "known_error": "In our tests on 28 metals, its plasma frequencies missed the measured ones by 13% in the median and were mostly too high, most of all in the magnets Fe and FeSn, at 1.7 and 2.6 times the measured."}, "notes": ["BoltzTraP2 interpolated the bands from 2886 irreducible k-points. The sums over the Fermi surface are at 300 K, without spin–orbit coupling, averaged over magnetic domains. The plasma frequency is Drude's, unscreened. All electrons are taken to have one mean free path λ, which isn't calculated. Correlations that make electrons heavier are left out.", "These are the figures of the magnetic order that is given, and can change much with that order.", "The remaining notes are on the crystal's structure and ground state.", "r²SCAN puts the magnetic metals Cr, Fe and Co too low in energy beside many of their compounds, so one that has been made can seem unstable, most of all where that element is among its competing phases.", "r²SCAN can give a metal moments that are too large, or that the real one lacks, and can choose the wrong order."], "caution": "The crystal's structure or ground state is in some doubt; see the notes after the results.", "structure": {"cell": {"a": 4.151, "c": 5.18}, "sites": [["Fe", "1a", 0, 0, 0], ["Cu", "1b", 0, 0, 0.5], ["Sb", "2d", "1/3", "2/3", 0.2342]], "relaxed_in": "r²SCAN", "starting_structure": "a calculated one from the Alexandria database"}, "values": {"plasma_frequency_eV": 4.26, "rms_fermi_velocity_1e5_m_per_s": 4.98, "resistivity_times_mean_free_path_1e-16_ohm_m2": 15.8, "lowest_plasma_frequency_eV": 3.76, "highest_plasma_frequency_eV": 4.49, "resistivity_times_mean_free_path_along_best_axis_1e-16_ohm_m2": 14.2, "resistivity_times_mean_free_path_along_worst_axis_1e-16_ohm_m2": 20.3}, "ground_state": {"method": "r²SCAN", "program": "dft", "energy_above_hull_meV_per_atom": 90, "magnetic_order": "antiferromagnetic"}, "notes_on_the_results": {"notes": ["The plasma frequency is 4.49 eV in the ab plane and 3.76 along c, with a root mean square of 4.26. On their own k-mesh, these sums have 0.54 states per eV and atom at the Fermi level.", "The resistivity times λ is 14.2 × 10⁻¹⁶ Ω m² in the ab plane and 20.3 along c, with a harmonic mean of 15.8.", "The remaining notes are on the crystal's structure and ground state.", "In its magnetic order, a distortion strains the crystal by up to 0.7% and shifts atoms by up to 0.02 Å, which is averaged out in the structure that is given."]}, "run_times": {"this_property": ["r²SCAN single point with band energies, 12 runs (8 atoms, 576 k-points, spin-polarised): from 26 s (bands at 418 k-points) to 42 s (bands at 577 k-points) on 16 vCPUs, summing to 6.7 min.", "BoltzTraP2, band interpolation and Boltzmann transport, 4 runs (8 atoms, 14 bands): from 9 s (152 irreducible k-points) to 66 s (2,886 irreducible k-points) on 4 vCPUs (AMD EPYC), summing to 99 s.", "Together these used 1.9 vCPU-hours."]}}